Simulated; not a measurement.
{"formula": "YbMn2Si2", "space_group": "I4/mmm", "property": "vacancy", "of": {"defect": "Yb vacancy", "charge": 0}, "method": {"name": "r²SCAN supercell, relaxed in a fixed cell", "program": "dft", "known_error": "In 25 pure metals the vacancy's energy was 0.3 eV from the measured one on average and up to 1.1 eV off; no alloy or metallic compound was checked, and of magnetic compounds only two oxides, whose O vacancies were 0.3 and 0.9 eV too high."}, "notes": ["It is in an antiferromagnetic supercell of 60 atoms that repeats every 10.4 Å.", "Without a U, a semilocal functional misjudges the 4f shell of Yb. So a vacancy that changes the number of 4f electrons may be 1 eV or more off, and in an oxide one that adds to them is probably too cheap.", "In the compound the chemical potential of Yb is at most its element's, and wherever it is lower, the vacancy costs less by as much.", "The values leave out spin–orbit coupling.", "The remaining notes are on the crystal's structure and ground state.", "r²SCAN binds trivalent Yb too weakly, by about 0.6 eV for each Yb atom beyond its usual error, and divalent YbCl₂ by 0.4, in our tests against measurement. It also puts Yb's filled 4f levels too high, which narrows the gap of a compound of divalent Yb or closes it.", "r²SCAN can give a metal moments that are too large, or that the real one lacks, and can choose the wrong order.", "r²SCAN's large moments on Mn made several metals' volumes over 5% too large in our tests."], "caution": "The crystal's structure or ground state is in some doubt; see the notes after the results.", "structure": {"cell": {"a": 4.003, "c": 10.434}, "sites": [["Yb", "2a", 0, 0, 0], ["Mn", "4d", 0, 0.5, 0.25], ["Si", "4e", 0, 0, 0.3857]], "relaxed_in": "r²SCAN", "starting_structure": "a calculated one from the Materials Project"}, "values": {"formation_energy_with_its_atom_put_in_its_element_eV": 3.87, "the_same_with_no_atom_moved_eV": 3.89, "element_as": "fcc Yb (space group Fm-3m)", "change_of_net_moment_muB": 0.0}, "ground_state": {"method": "r²SCAN", "program": "dft", "energy_above_hull_meV_per_atom": 0, "magnetic_order": "antiferromagnetic"}, "notes_on_the_results": {"notes": ["Relaxing moves the nearest atoms: 8 Si by 0.02 Å inwards; 8 Mn by under 0.01 Å.", "A learned potential (PET-OMat) gave DFT its first guess, and found no other low minimum by pushing the atoms around this vacancy.", "The remaining notes are on the crystal's structure and ground state.", "Spin–orbit coupling takes the ground state's density of states at the Fermi level from 0.56 to 0.90 per eV per atom. So large a change may come from a sharp peak, and is then unreliable."]}, "run_times": {"this_property": ["The learned potential PET-OMat, relaxations of a supercell with a vacancy (59 atoms, 1 defect position): 32 s on 16 vCPUs (AMD EPYC).", "r²SCAN relaxation in a fixed cell, 2 runs (16 k-points, spin-polarised): 36 s (59 atoms, 4 steps) and 42 s (60 atoms, 3 steps) on 16 vCPUs (AMD EPYC).", "r²SCAN single point, 2 runs (5 atoms, spin-polarised): 7 s (192 k-points) and 16 s (1,728 k-points) on 4 vCPUs (AMD EPYC).", "r²SCAN single point, 2 runs (59 atoms, spin-polarised): 31 s (16 k-points) and 3.5 min (144 k-points) on 16 vCPUs (AMD EPYC).", "Together these used 95 vCPU-minutes.", "Its runs, timed or not, include those on the perfect crystal, but not any shared ones behind its element's energy."]}}